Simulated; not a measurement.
{"formula": "Co3NiSi8", "space_group": "Pm-3m", "property": "shifts of the vibrations at Γ with pressure", "method": {"name": "harmonic modes at Γ, from force constants by perturbation theory in r²SCAN, in cells with 2% less and more volume, with the shape and atoms relaxed", "program": "The DFT code, with our own scripts for the modes and their slopes", "known_error": "In our only test on a metal, Sb, the slope was nearly twice the measured one, while in 14 insulators without moments, half of 62 measured slopes, all under 10 cm⁻¹ per GPa, were met within 0.4."}, "notes": ["A Grüneisen parameter is −d ln ν/d ln V, and a slope is that times the frequency over the bulk modulus, both at zero pressure and 0 K.", "In our tests, two codes' Grüneisen parameters differed by up to 0.15 for lines above 170 cm⁻¹, and mostly by up to 0.4 for those from 90 to 150, and none under 90 was compared.", "The k-points can move a metal's low modes far: in our tests a denser mesh raised one by half in one metal, and made a large imaginary one real in another."], "caution": "Some of these results are doubtful; see the notes after them.", "values": {"highest_mode_slope_cm-1_per_GPa": 4.0, "highest_mode_gruneisen_parameter": 1.91, "least_gruneisen_parameter_of_modes_from_50_cm-1": 1.41, "modes": [{"frequency_cm-1": 197, "symmetry": "T1u", "allowed_in": "infrared", "gruneisen_parameter": 1.41, "slope_cm-1_per_GPa": 1.4, "kinetic_energy_and_motion": "Ni 50%, Co 30%, Si 20%"}, {"frequency_cm-1": 205, "symmetry": "T2u", "allowed_in": "neither Raman nor infrared", "gruneisen_parameter": 1.45, "slope_cm-1_per_GPa": 1.5, "kinetic_energy_and_motion": "Co 80%, Si 20%"}, {"frequency_cm-1": 274, "symmetry": "A2u", "allowed_in": "neither Raman nor infrared", "gruneisen_parameter": 1.52, "slope_cm-1_per_GPa": 2.2, "kinetic_energy_and_motion": "Si 100%; stretches Ni–Si"}, {"frequency_cm-1": 276, "symmetry": "T2g", "allowed_in": "Raman", "gruneisen_parameter": 1.64, "slope_cm-1_per_GPa": 2.3, "kinetic_energy_and_motion": "Si 100%; stretches Ni–Si and Co–Si"}, {"frequency_cm-1": 283, "symmetry": "Eu", "allowed_in": "neither Raman nor infrared", "gruneisen_parameter": 1.46, "slope_cm-1_per_GPa": 2.1, "kinetic_energy_and_motion": "Si 100%; stretches Co–Si"}, {"frequency_cm-1": 287, "symmetry": "T1g", "allowed_in": "neither Raman nor infrared", "gruneisen_parameter": 1.49, "slope_cm-1_per_GPa": 2.2, "kinetic_energy_and_motion": "Si 100%; stretches Co–Si"}, {"frequency_cm-1": 294, "symmetry": "T1u", "allowed_in": "infrared", "gruneisen_parameter": 1.7, "slope_cm-1_per_GPa": 2.6, "kinetic_energy_and_motion": "Co 79%, Ni 20%"}, {"frequency_cm-1": 335, "symmetry": "T2g", "allowed_in": "Raman", "gruneisen_parameter": 2.06, "slope_cm-1_per_GPa": 3.6, "kinetic_energy_and_motion": "Si 100%"}, {"frequency_cm-1": 347, "symmetry": "T1u", "allowed_in": "infrared", "gruneisen_parameter": 1.93, "slope_cm-1_per_GPa": 3.5, "kinetic_energy_and_motion": "Si 52%, Co 38%; stretches Co–Si"}, {"frequency_cm-1": 395, "symmetry": "T1u", "allowed_in": "infrared", "gruneisen_parameter": 2.1, "slope_cm-1_per_GPa": 4.3, "kinetic_energy_and_motion": "Si 79%; stretches Co–Si and Ni–Si"}, {"frequency_cm-1": 398, "symmetry": "A1g", "allowed_in": "Raman", "gruneisen_parameter": 1.89, "slope_cm-1_per_GPa": 3.9, "kinetic_energy_and_motion": "Si 100%; stretches Ni–Si"}, {"frequency_cm-1": 402, "symmetry": "T2u", "allowed_in": "neither Raman nor infrared", "gruneisen_parameter": 2.03, "slope_cm-1_per_GPa": 4.2, "kinetic_energy_and_motion": "Si 80%, Co 20%; stretches Co–Si"}, {"frequency_cm-1": 410, "symmetry": "Eg", "allowed_in": "Raman", "gruneisen_parameter": 1.91, "slope_cm-1_per_GPa": 4.0, "kinetic_energy_and_motion": "Si 100%; stretches Co–Si"}], "bulk_modulus_GPa": 193}, "structure": {"cell": {"a": 5.324}, "sites": [["Co", "3c", 0, 0.5, 0.5], ["Ni", "1a", 0, 0, 0], ["Si", "8g", 0.2521, 0.2521, 0.2521]], "relaxed_in": "r²SCAN", "starting_structure": "an ordered model of a disordered alloy, made by putting other elements into a structure from the Materials Project or the Crystallography Open Database and relaxing it with the learned potential PET-OMat"}, "ground_state": {"method": "r²SCAN", "program": "dft", "energy_above_hull_meV_per_atom": 0, "magnetic_order": "none"}, "notes_on_the_results": {"notes": ["If it's really a metal, free electrons largely hide the infrared lines.", "A separate calculation of its harmonic spectrum, by frozen waves, found no imaginary mode at its own wavevectors."]}, "run_times": {"this_property": ["r²SCAN relaxation in a fixed cell, 3 runs (12 atoms, 686 k-points): from 6 s (1 step) to 10 s (3 steps) on 16 vCPUs (AMD EPYC), summing to 23 s.", "r²SCAN DFPT Γ-point phonons with their ground state, 3 runs (12 atoms, 686 k-points): 3.2 to 3.3 min each on 16 vCPUs (AMD EPYC), summing to 9.8 min.", "Together these used 2.7 vCPU-hours."]}}